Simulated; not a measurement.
{"series": "A metal's adatom takes a ligand from the terrace and desorbs (the metal and its face: Mo on Mo(110); the element that it takes: I; the atoms of that element that it already has: 1; its other ligands, which are O atoms: 0)", "what_changes": "the atoms of that element on the cell's terrace", "about": "These values are gathered from the members' own records, and the series may have further members that aren't given here. A pair of members is compared in the methods that have both. The methods disagree on it if two put it in opposite orders, each by more than any stated margin, and it's otherwise too close to tell if one is within that margin. Signs are counted likewise. A percentage is null where the mean size is within the margin. Agreement between methods doesn't show that they're right.", "quantities": [{"quantity": "the reaction energy of the ligand's uptake, to the lowest adsorbed product found, in eV", "methods_and_checks": ["Plane-wave PAW DFT on slabs in the DFT code, with no zero-point terms. A learned potential proposed the structures, r²SCAN+rVV10 converged them, and any other method is a single point on those. This sort of step hasn't been checked against measurements. In a related check of 14 measured bonds of H, O, Cl and I atoms to metals, r²SCAN+rVV10 overbound by a mean 12% (28% in the four with a halogen), where RPBE erred by 5%. RPBE has no dispersion term, so can put a state that dispersion binds, as it does a large adsorbed molecule, far too high. The methods' agreement is therefore also counted without it."], "members": [{"member": "1", "note": "Its own record lists a doubt.", "r²SCAN+rVV10": 0.15}, {"member": "4", "note": "Its own record lists a doubt.", "r²SCAN+rVV10": -0.19, "rev-vdW-DF2": -0.16, "RPBE": -0.23}]}, {"quantity": "the desorption energy of the lowest adsorbed product found, in eV", "methods_and_checks": ["Plane-wave PAW DFT on slabs in the DFT code, with no zero-point terms. A learned potential proposed the structures, r²SCAN+rVV10 converged them, and any other method is a single point on those. This sort of step hasn't been checked against measurements. In a related check of 14 measured bonds of H, O, Cl and I atoms to metals, r²SCAN+rVV10 overbound by a mean 12% (28% in the four with a halogen), where RPBE erred by 5%. RPBE has no dispersion term, so can put a state that dispersion binds, as it does a large adsorbed molecule, far too high. The methods' agreement is therefore also counted without it."], "members": [{"member": "1", "note": "Its own record lists a doubt.", "r²SCAN+rVV10": 6.66, "rev-vdW-DF2": 6.87, "RPBE": 5.03}, {"member": "4", "note": "Its own record lists a doubt.", "r²SCAN+rVV10": 6.38, "rev-vdW-DF2": 6.64, "RPBE": 4.63}], "agreement": {"margin": 0.03, "all methods but RPBE": {"on_each_member's_sign": {"agree": 2, "disagree": 0}, "on_each_pair's_order": {"agree": 1, "disagree": 0}}, "all methods": {"on_each_member's_sign": {"agree": 2, "disagree": 0}, "on_each_pair's_order": {"agree": 1, "disagree": 0}}, "rev-vdW-DF2 against r²SCAN+rVV10": {"on_each_member's_sign": {"agree": 2, "disagree": 0}, "on_each_pair's_order": {"agree": 1, "disagree": 0}, "mean_difference": 0.235, "mean_absolute_difference_as_percent_of_the_mean_size": 3.6, "mean_absolute_difference_in_changes_between_members_as_percent_of_their_mean_size": 17.9}, "RPBE against r²SCAN+rVV10": {"on_each_member's_sign": {"agree": 2, "disagree": 0}, "on_each_pair's_order": {"agree": 1, "disagree": 0}, "mean_difference": -1.69, "mean_absolute_difference_as_percent_of_the_mean_size": 25.9, "mean_absolute_difference_in_changes_between_members_as_percent_of_their_mean_size": 42.9}}}, {"quantity": "the reaction energy, to the product in the gas, in eV", "methods_and_checks": ["Plane-wave PAW DFT on slabs in the DFT code, with no zero-point terms. A learned potential proposed the structures, r²SCAN+rVV10 converged them, and any other method is a single point on those. This sort of step hasn't been checked against measurements. In a related check of 14 measured bonds of H, O, Cl and I atoms to metals, r²SCAN+rVV10 overbound by a mean 12% (28% in the four with a halogen), where RPBE erred by 5%. RPBE has no dispersion term, so can put a state that dispersion binds, as it does a large adsorbed molecule, far too high. The methods' agreement is therefore also counted without it."], "members": [{"member": "1", "note": "Its own record lists a doubt.", "r²SCAN+rVV10": 6.81, "rev-vdW-DF2": 7.06, "RPBE": 5.21}, {"member": "4", "note": "Its own record lists a doubt.", "r²SCAN+rVV10": 6.18, "rev-vdW-DF2": 6.48, "RPBE": 4.4}], "agreement": {"margin": 0.03, "all methods but RPBE": {"on_each_member's_sign": {"agree": 2, "disagree": 0}, "on_each_pair's_order": {"agree": 1, "disagree": 0}}, "all methods": {"on_each_member's_sign": {"agree": 2, "disagree": 0}, "on_each_pair's_order": {"agree": 1, "disagree": 0}}, "rev-vdW-DF2 against r²SCAN+rVV10": {"on_each_member's_sign": {"agree": 2, "disagree": 0}, "on_each_pair's_order": {"agree": 1, "disagree": 0}, "mean_difference": 0.275, "mean_absolute_difference_as_percent_of_the_mean_size": 4.2, "mean_absolute_difference_in_changes_between_members_as_percent_of_their_mean_size": 7.9}, "RPBE against r²SCAN+rVV10": {"on_each_member's_sign": {"agree": 2, "disagree": 0}, "on_each_pair's_order": {"agree": 1, "disagree": 0}, "mean_difference": -1.69, "mean_absolute_difference_as_percent_of_the_mean_size": 26.0, "mean_absolute_difference_in_changes_between_members_as_percent_of_their_mean_size": 28.6}}}]}